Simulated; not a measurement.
{"step": "cyclo[CH(O)CH2CHCHCHCH2CH2CH]* → cyclo[CH2CH2CHCHCH2CHCHCH]* + O*", "face": "Cu(111)", "about": "Part of a network of reactions for the thermal atomic layer deposition of Cu on itself. The slab was cut from the crystal at rev-vdW-DF2's lattice (a = 3.608 Å), and is 6.2 Å thick, with its lowest 50% of atoms held. In rev-vdW-DF2's tests of this slab with Cl, CO and an adatom, a finer k-mesh than the energies' moved an energy of adsorption by up to 0.02 eV (1.4%), a wider cell (where the site was the same) by 0.03 eV (2.2%), and more held layers by 0.04 eV (3.0%), where the percentages are of those energies' mean size.", "method": "Plane-wave PAW DFT in our DFT code. rev-vdW-DF2 made the structures and vibrations, from starts that learned potentials proposed, and r²SCAN+rVV10, optB88-vdW and RPBE are single points on those structures. optB88-vdW is close kin to rev-vdW-DF2, so their agreement shows little, and RPBE has no dispersion, so it binds large fragments too weakly. A star marks what is adsorbed. Each fragment is alone in its cell on a clean face, where a film that grows is crowded and rough. Energies are electronic, with no zero-point energy unless they say so. The slab is Cu64, with its lowest 32 atoms held, in a cell of 0.90 nm² by 22.5 Å, with a dipole correction. Its k-mesh is 2×2 shifted for structures and 4×4 shifted for energies, which are extrapolated from a Gaussian smearing of 0.2 eV. Each energy had a search for lower electronic states. rev-vdW-DF2's also tested for a magnet, and the other methods have spin only where it found one. Wavenumbers are with the slab held still, so by the reduced mass the stretch of a bond to one of its atoms is too low, by up to about half where that atom is much the lighter. Reactants and products are each at their lowest found, and apart, from runs that aren't among those timed here. Atoms count as bonded within 1.22 times the sum of their covalent radii plus 0.1 Å, and hollows of different stacking aren't told apart.", "search": "The learned potential PET-MAD began 18 scans and 40 guesses with the bonds half made, and refined the lowest, which it also tried at 24 other places. Another learned potential climbed from 32 copies of the lowest tops. DFT tried 4 of the lowest paths, and a lower one may exist. Moves between sites and conformers are taken to be faster than the step. One calculator jumped between all these structures, which is the likely cause of any warning on its trajectory's energy.", "known_errors": ["Against 15 barriers of small molecules on Ru, Rh, Ir and NiAl, derived from measurements (three are those of functionals that match molecular beams, one of them RPBE), the mean absolute error was 0.41 eV (46% of the mean size) in rev-vdW-DF2, 0.50 (55%) in r²SCAN+rVV10, 0.35 (39%) in optB88-vdW and 0.16 (18%) in RPBE. On average rev-vdW-DF2 put the 7 from the gas 0.56 eV (77%) too low, the 5 splittings on the surface 0.29 eV (31%) too low and the 3 recombinations 0.28 eV (22%) too high. In rev-vdW-DF2, 29 differences between them of over 0.2 eV (0.87 on average) were 58% off, and 86% had the right sign. So rev-vdW-DF2 missed our pass mark (0.2 eV and 25%, with differences under 50% off and 85% right in sign). RPBE met it. Trends between faces are barely tested. No measured case had a halogen, a precursor or a large ligand, or was on Mo or a silicide.", "A random 162 steps were searched again on PET-MAD alone, about three times as hard and from another seed. In rev-vdW-DF2 its top was over 0.1 eV lower (about 14% of a typical barrier) in 24, and that much higher in 11. Only 10 of the lower ones were converged saddles that lead to the products, and those were at most 0.5 eV lower.", "As a test of the program alone, VASP made r²SCAN+rVV10 single points on the same structures for 1099 steps of smaller fragments without spin. Its barriers differed from our DFT code's by a mean 0.004 eV (0.6% of their mean size), and by at most 0.03."], "outcome": "The top is a saddle that was converged on DFT's forces, with a negative curvature along its mode. DFT relaxations from its two sides gave the structures before and after it. Those could stop at 0.05 eV/Å, so either may be a shelf and no true minimum.", "top_above_the_reactants_eV": {"rev-vdW-DF2": 0.84, "r²SCAN+rVV10": 0.91, "optB88-vdW": 0.79, "RPBE": 0.83, "range": "0.12 eV, 14% of their mean size (0.12 eV without RPBE)"}, "reaction_energy_eV": {"rev-vdW-DF2": -0.11, "r²SCAN+rVV10": -0.06, "optB88-vdW": -0.2, "RPBE": -0.63, "range": "0.57 eV, 228% of their mean size (0.14 eV without RPBE)", "signs": "agree"}, "rates": {"about": "By transition-state theory, at kT/h over the highest in free energy of the top and the two sides, with no tunnelling, diffusion or count of equivalent paths. Where two fragments meet, a constant is per site, and is to be multiplied by both coverages. The adsorbate's atoms vibrate harmonically on a rigid slab, with imaginary modes and those under 50 cm⁻¹ raised to that, which understates the entropy of what is loosely bound.", "°C": [200, 300, 400], "forward": {"rev-vdW-DF2_zero_point_change_to_the_top_eV": -0.06, "rev-vdW-DF2_prefactor_over_the_top_at_300_°C_per_s": "1.4e+13", "log10_rate_constant_per_s": {"rev-vdW-DF2": [4.7, 6.2, 7.3], "r²SCAN+rVV10": [4.0, 5.6, 6.8], "optB88-vdW": [5.2, 6.7, 7.7], "RPBE": [4.8, 6.3, 7.4], "range": [1.2, 1.1, 0.9], "range_without_RPBE": [1.2, 1.1, 0.9]}}, "backward": {"rev-vdW-DF2_zero_point_change_to_the_top_eV": -0.05, "rev-vdW-DF2_prefactor_over_the_top_at_300_°C_per_s": "6.1e+11", "log10_rate_constant_per_s": {"rev-vdW-DF2": [2.2, 3.9, 5.0], "r²SCAN+rVV10": [2.0, 3.7, 4.9], "optB88-vdW": [1.7, 3.5, 4.7], "RPBE": [-3.2, -0.6, 1.3], "range": [5.4, 4.5, 3.7], "range_without_RPBE": [0.5, 0.4, 0.3]}}}, "in_rev-vdW-DF2": {"apart": {"cyclo[CH(O)CH2CHCHCHCH2CH2CH]*": "O to 2 Cu; C to 1 Cu (×4)", "cyclo[CH2CH2CHCHCH2CHCHCH]*": "C to 1 Cu (×2)", "O*": "O to 3 Cu"}, "along_the_path": {"before": {"eV_against_the_top_on_the_structures_mesh": -0.87, "parting_O1–C2_Å": 1.43, "bonded": "O to 2 Cu; C to 1 Cu (×4)"}, "top": {"eV_against_the_top_on_the_structures_mesh": 0.0, "parting_O1–C2_Å": 2.04, "bonded": "O to 3 Cu; C to 1 Cu (×4)"}, "after": {"eV_against_the_top_on_the_structures_mesh": -1.04, "parting_O1–C2_Å": 2.98, "bonded": "O to 3 Cu; C to 1 Cu (×2)"}}, "at_the_top": {"bonds_to_the_slab_Å": {"O1–Cu(s)": [1.91, 1.94, 2.06], "C4–Cu(s)": [2.13], "C12–Cu(s)": [2.12], "C14–Cu(s)": [2.31], "C16–Cu(s)": [2.18]}, "own_bonds_Å": {"C2–C4": 1.43, "C4–C6": 1.54, "C6–C9": 1.52, "C9–C12": 1.52, "C12–C14": 1.44, "C14–C16": 1.41, "C2–C18": 1.5, "C16–C18": 1.52}, "bader_charge_e": -1.11, "bader_charges_e": {"O1": -0.94, "C2": 0.1, "C4": -0.16, "C6": 0.06, "C9": 0.06, "C12": -0.13, "C14": -0.1, "C16": -0.13, "C18": 0.05}, "work_function_eV": {"clean": 5.02, "with_it": 3.88}, "d_band_centre_of_the_bonded_atoms_when_clean_eV": -2.44, "largest_move_of_a_slab_atom_Å": 0.21, "wavenumbers_cm-1": "436i 65 83 93 176 188 219 234 257 282 309 324 360 380 436 514 565 646 681 717 750 772 790 818 838 862 928 946 989 1001 1035 1055 1132 1161 1179 1207 1214 1251 1278 1313 1325 1329 1354 1367 1378 1400 1416 1427 1451 2769 2838 2858 2872 2882 2899 2952 2966 2986 3003 3018", "structure_Å": "O1 0.00 0.00 1.24; C2 -0.04 1.45 2.67; H3 0.46 0.64 3.21; C4 0.76 2.52 2.16; H5 1.81 2.17 2.12; C6 0.81 3.91 2.81; H7 1.37 4.58 2.12; H8 1.46 3.83 3.71; C9 -0.46 4.63 3.24; H10 -0.14 5.63 3.57; H11 -0.85 4.14 4.15; C12 -1.62 4.81 2.28; H13 -2.09 5.79 2.41; C14 -2.61 3.77 2.16; H15 -3.64 4.15 2.02; C16 -2.53 2.38 2.31; H17 -3.52 1.91 2.39; C18 -1.49 1.54 3.05; H19 -1.49 1.86 4.11; H20 -1.87 0.51 3.07; Cu(s) 0.01 -1.75 0.14; Cu(s) -1.35 0.47 -0.03; Cu(s) 1.40 0.45 -0.04; Cu(s) 0.12 2.68 0.14; Cu(s) -1.23 4.93 0.20; Cu(s) -2.54 2.64 0.15"}}, "run_times": ["a search for a fragment's poses with the learned potential PET-MAD (84 atoms): 1,365 s on 16 vCPUs (Intel Xeon).", "a search for a step's saddles with the learned potential PET-MAD (84 atoms): 1,473 s on 16 vCPUs (AMD EPYC).", "rev-vdW-DF2 search for a saddle and its ends in our DFT code, with the learned potential PET-MAD choosing the steps, 2 runs (84 atoms): 483 to 590 s each on 16 vCPUs (AMD EPYC).", "rev-vdW-DF2 relaxation of a slab in our DFT code (64 atoms): 33 s on 16 vCPUs (AMD EPYC).", "rev-vdW-DF2 single point on a slab in our DFT code, with a search for lower electronic states, 3 runs (64 to 84 atoms): 61 to 494 s each on 16 vCPUs (AMD EPYC, Intel Xeon).", "r²SCAN+rVV10 single point on a slab in our DFT code, with a search for lower electronic states, 2 runs (64 to 84 atoms): 156 to 347 s each on 16 vCPUs (AMD EPYC, Intel Xeon).", "optB88-vdW single point on a slab in our DFT code, with a search for lower electronic states, 2 runs (64 to 84 atoms): 51 to 113 s each on 16 vCPUs (AMD EPYC, Intel Xeon).", "RPBE single point on a slab in our DFT code, with a search for lower electronic states, 2 runs (64 to 84 atoms): 42 to 74 s each on 16 vCPUs (AMD EPYC).", "searches for saddles and their ends with a learned potential, and not DFT (84 atoms): 20 s on one shared H100.", "rev-vdW-DF2 force constants of an adsorbate by finite differences in our DFT code, 4 runs (84 atoms): 354 to 686 s each on 16 vCPUs (AMD EPYC)."]}